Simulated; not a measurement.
{"formula": "Cu4FeGe2S7", "space_group": "C2", "property": "core-level binding energy in X-ray photoemission", "of": {"line": "Cu 2p3/2"}, "method": {"name": "HSE06 without the valence electrons' spin–orbit coupling, with a core electron taken out of one atom in a supercell of 56 atoms, and the valence electrons relaxed (ΔSCF)", "program": "dft", "known_error": "In our tests without moments, this calculation in HSE06 put 15 measured lines of elements past Ti too low by 0.4 to 2.8 eV, so only differences between one element's crystals should be set against measurements."}, "notes": ["The spins were started in the crystal's antiferromagnetic order.", "Counted from the valence band's top, an energy tells as much of that top as of the atom's charge, and a spectrum that is counted from the Fermi level would lie higher.", "The sites of Cu are numbered as the structure lists them, and a value without a site is the mean over its atoms.", "The energies are the calculation's own, with no measured line to set their scale. In the supercell, the DFT code's search for a lower state of the electrons was off. Satellites, vibrations and surfaces are left out.", "The remaining notes are on the crystal's structure and ground state.", "r²SCAN can choose the wrong magnetic order, or give one to a crystal that really has none."], "caution": "The crystal's structure or ground state is in some doubt; see the notes after the results.", "structure": {"cell": {"a": 11.708, "b": 5.315, "c": 8.343, "beta": 98.55}, "sites": [["Cu", "4c", 0.1422, 0, 0.4335], ["Cu", "4c", 0.2118, 0.5029, 0.1429], ["Fe", "2a", 0, 0.0105, 0], ["Ge", "4c", 0.0754, 0.5195, 0.7167], ["S", "2b", 0, 0.2617, 0.5], ["S", "4c", 0.0705, 0.7556, 0.2168], ["S", "4c", 0.1445, 0.2593, 0.9229], ["S", "4c", 0.2171, 0.7508, 0.6444]], "relaxed_in": "r²SCAN", "starting_structure": "a calculated one from the Open Quantum Materials Database"}, "values": {"binding_energy_from_the_valence_band_top_eV": 929.53, "binding_energy_from_the_valence_band_top_by_site_eV": {"Cu1": 929.54, "Cu2": 929.53}, "counted_from": "the valence band's top"}, "ground_state": {"method": "r²SCAN", "program": "dft", "energy_above_hull_meV_per_atom": 0, "magnetic_order": "antiferromagnetic"}, "notes_on_the_results": {"notes": ["The same calculation in plain r²SCAN gives a mean of 935.47 eV. Part of that difference is the core's own, and alike in all of the element's crystals.", "The hole leaves the supercell charged. The DFT code adds 0.18 eV for its periodic images, with the electrons' permittivity of 11.0 to 12.1 that it gives in PBEsol+U.", "The remaining notes are on the crystal's structure and ground state.", "Without a U, the gap in r²SCAN of a compound with moments on an open d shell can be several times too narrow."]}, "run_times": {"this_property": ["HSE06 single point (28 atoms, 24 k-points, spin-polarised): 3.5 min on 16 vCPUs (AMD EPYC).", "PBEsol+U DFPT permittivity and Born charges with their ground state (28 atoms, 72 k-points, 240-point k-mesh for the density and further k-points of its own for the field's response, spin-polarised): 10 min on 32 vCPUs (Intel Xeon).", "pydefect, image-charge correction: 2 s on 4 vCPUs (Intel Xeon).", "HSE06 ΔSCF core-level binding energy from a ground state and a core-hole run, 2 runs (56 atoms, 12 k-points, spin-polarised): 87 min to 1.8 h each on 32 vCPUs (Intel Xeon).", "r²SCAN single point (28 atoms, 24 k-points, spin-polarised): 25 s on 16 vCPUs (AMD EPYC).", "r²SCAN ΔSCF core-level binding energy from a ground state and a core-hole run, 2 runs (56 atoms, 12 k-points, spin-polarised): 6.6 to 6.7 min each on 16 vCPUs (AMD EPYC).", "Together these used 113 vCPU-hours."]}}